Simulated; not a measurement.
{"formula": "Eu3Al2As4", "space_group": "C2/c", "property": "surface energy and work function", "of": {"face": "(1 1 0)", "termination": "Eu, with As at 0.43 Å beneath it as cut"}, "method": {"name": "r²SCAN+rVV10 on a slab", "program": "dft", "known_error": "In our r²SCAN tests on four faces of Fe and Ni, work functions were 0.25 to 1.0 eV too low, and Fe's mean surface energy matched measurement; other magnets' are untested."}, "notes": ["The slab was started in the crystal's magnetic order, and no other was tried at the face.", "The surface stress is rough: in our test on one face of a metal, it went from 0.8 to 1.9 N/m with the mesh and the thickness.", "The moments are sizes, for each element's outermost atoms, however deep those lie. Each is within a sphere whose radius is about 0.4 of its atom's shortest bond, so a change in that bond at the face changes the value by that alone.", "The cut parts a slightly buckled plane of atoms, and a face that ends in the whole plane can have very different values.", "The cut breaks 10.7 Eu–As (3.05 to 3.10 Å), 3.6 Al–As (2.50 Å) and 3.6 Eu–Al (3.50 Å) bonds per nm², besides 1.8 Al–Al (3.07 Å) contacts, for the two new faces together.", "The slab is bare and stoichiometric. A learned potential (PET-OMat) chose its cut and starting positions, from which r²SCAN+rVV10 relaxed it. A reconstruction may have been missed, and no other thickness was tried.", "The remaining notes are on the crystal's structure and ground state.", "r²SCAN can make the volume of a compound of divalent Eu 5% too small."], "caution": "The crystal's structure or ground state is in some doubt; see the notes after the results.", "structure": {"cell": {"a": 13.251, "b": 10.296, "c": 6.667, "beta": 90.59}, "sites": [["Eu", "4e", 0, 0.0983, 0.25], ["Eu", "8f", 0.1204, 0.3722, 0.9689], ["Al", "8f", 0.2049, 0.1243, 0.5849], ["As", "8f", 0.1131, 0.3267, 0.4749], ["As", "8f", 0.1569, 0.0857, 0.9339]], "relaxed_in": "r²SCAN+rVV10", "starting_structure": "a calculated one from the Materials Project", "slab": {"atoms": 36, "thickness_A": 16.3, "surface_cell": {"a": 6.67, "b": 8.39, "gamma": 89.5}}}, "values": {"surface_energy_J_per_m2": 0.97, "work_function_eV": 2.49, "tensile_surface_stress_averaged_over_directions_N_per_m": 0.3, "outer_atoms_move_out_from_slab_middle_A": {"Eu": -0.16}, "moment_within_spheres_of_topmost_atoms_μB": {"Eu": 6.89}, "their_moment_within_spheres_in_the_crystal_μB": {"Eu": 6.84}}, "ground_state": {"method": "r²SCAN+rVV10", "program": "dft", "energy_above_hull_meV_per_atom": 0, "magnetic_order": "ferromagnetic"}, "notes_on_the_results": {"notes": ["Another cut of this face gives 0.93 J/m².", "The remaining notes are on the crystal's structure and ground state.", "r²SCAN puts europium's filled 4f states too high, which often closes a gap, and then makes its magnetic order unreliable. In that functional the crystal's electrons nearly fill whole bands, so the real one may well be a semiconductor.", "r²SCAN+rVV10 can choose the wrong magnetic order in a metal."]}, "run_times": {"this_property": ["The learned potential PET-OMat, first guess at the structure, which DFT may not use (18 atoms): 12 s on 4 vCPUs (AMD EPYC).", "The learned potential PET-OMat, screening and relaxations of candidate slabs, 3 runs (at most 96 atoms): from 88 s (1 face) to 5.0 min (13 faces) on 16 vCPUs (AMD EPYC), summing to 10 min.", "r²SCAN+rVV10 relaxation in a fixed cell, 4 runs (spin-polarised, cell with vacuum): from 3.6 min (72 atoms, 12 k-points, 4 steps) to 9.1 min (36 atoms, 25 k-points, 10 steps) on 16 vCPUs, summing to 21 min.", "r²SCAN+rVV10 relaxation in a fixed cell (72 atoms, 15 k-points, spin-polarised, cell with vacuum, 5 steps): 14 min on 32 vCPUs (Intel Xeon).", "r²SCAN+rVV10 single point, 9 runs (spin-polarised): from 64 s (18 atoms, 490 k-points) to 8.5 min (72 atoms, 28 k-points, cell with vacuum) on 16 vCPUs, summing to 40 min.", "r²SCAN+rVV10 single point with band energies, 3 runs (spin-polarised, cell with vacuum): from 6.0 min (36 atoms, 63 k-points, bands at 20 k-points) to 39 min (72 atoms, 28 k-points, bands at 17 k-points) on 16 vCPUs, summing to 52 min.", "Together these used 40 vCPU-hours.", "These runs were for 5 cuts of its faces together."]}}